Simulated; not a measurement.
{"formula": "Cs3Sb2Cl9", "space_group": "P-3m1", "property": "an insulator's quasiparticle gap, as photoemission measures it", "method": {"name": "G₀W₀, starting from the crystal as relaxed in r²SCAN+rVV10", "program": "dft", "settings": {"start": "HSE06"}, "as_run": ["G₀W₀ from HSE06, by the DFT code, on the structure that r²SCAN+rVV10 relaxed in the DFT code, with the screening's full dependence on frequency and without spin–orbit coupling or phonons."], "by_quantity": ["band gap, least direct gap: G₀W₀ from HSE06"], "in_general": "One step of many-body perturbation theory corrects a starting functional's band edges for screened exchange and correlation. Excitons, phonons and spin–orbit coupling, which usually lower absorption edges, are left out. Started from r²SCAN it averaged 0.1 eV above 24 simple solids' measured gaps, and started from HSE06 0.3, scattering by 0.2. From r²SCAN, shallow filled d levels left gaps too narrow, by 1.4 eV in CuCl and 0.5 in ZnO, probably partly because our basis is incomplete. The DFT code calculates the quasiparticle levels. Our own scripts extrapolate them in plane waves and k-points, interpolate the corrections onto the crystal's denser bands, and for heavy atoms may estimate spin–orbit coupling from its effect in r²SCAN."}, "notes": ["G₀W₀ from HSE06, by the DFT code, on the structure that r²SCAN+rVV10 relaxed in the DFT code, with the screening's full dependence on frequency and without spin–orbit coupling or phonons."], "caution": "Some of these results are doubtful; see the notes after them.", "values": {"band_gap_by_G₀W₀_from_HSE06_in_eV": 4.09, "least_direct_gap_by_G₀W₀_from_HSE06_in_eV": 4.19, "excess_of_the_least_direct_gap_over_the_band_gap_by_G₀W₀_from_HSE06_in_eV": 0.1}, "structure": {"cell": {"a": 7.497, "c": 9.232}, "sites": [["Cs", "1a", 0, 0, 0], ["Cs", "2d", "1/3", "2/3", 0.3311], ["Sb", "2d", "1/3", "2/3", 0.8094], ["Cl", "3e", 0.5, 0, 0], ["Cl", "6i", 0.1714, 0.8286, 0.6611]], "relaxed_in": "r²SCAN+rVV10", "starting_structure": "a measured one from the Crystallography Open Database"}, "notes_on_the_results": {"notes": ["Band gap by G₀W₀: 4.09 eV, indirect, from Γ to a point near k = (0, 0.17, 0.42). The least direct gap is 4.19 eV, at Γ. Here k is in the reciprocal axes of the conventional cell.", "In HSE06, G₀W₀'s two edge states lie 2.90 eV apart. With bare exact exchange in place of HSE06's exchange and correlation they would lie 7.8 eV apart, so screening takes back 3.7 eV. The quasiparticles' weights Z are 0.81 at the top and 0.82 at the bottom.", "Convergence: 18 k-points, with the screening and the empty bands cut off at 100 eV, give an unconverged 3.85 eV. Extrapolating the mesh, from 8 and 18 points, changes that by −0.03 eV. Extrapolating the basis, by runs with harder PAW files and cutoffs of up to 260 eV on a coarser mesh, from r²SCAN, and by a remainder that is fitted to higher cutoffs in small cells, changes it by +0.27 eV. An edge lies between the mesh's points, where the correction is interpolated. The numerical error is about ±0.07 eV, mostly from the basis.", "Spin–orbit coupling narrows r²SCAN's gap by 0.26 eV."], "on_the_method": {"caveats": ["An edge lies between the mesh's points, where the correction is interpolated. The numerical error is about ±0.07 eV, mostly from the basis."], "uncertainty_of_the_calculation": {"band gap": "0.07 eV"}}}, "run_times": {"this_calculation": ["G₀W₀@HSE06 quasiparticle energies with their ground state (14 atoms, 2×2×2 k-mesh, 1,080 bands, 100 eV screening cutoff): 94 s on 4 vCPUs (AMD EPYC).", "G₀W₀@HSE06 quasiparticle energies with their ground state (14 atoms, 18 k-points, 1,080 bands, 100 eV screening cutoff): 2.5 min on 16 vCPUs (Intel Xeon).", "G₀W₀@r²SCAN quasiparticle energies with their ground state, 2 runs (14 atoms, 6 k-points): 65 s (1,080 bands, 100 eV screening cutoff) and 3.3 min (1,164 bands, 105 eV screening cutoff) on 4 vCPUs (AMD EPYC).", "G₀W₀@r²SCAN quasiparticle energies with their ground state (14 atoms, 6 k-points, 2,229 bands, 165 eV screening cutoff): 3.1 min on 16 vCPUs (AMD EPYC).", "G₀W₀@r²SCAN quasiparticle energies with their ground state (14 atoms, 6 k-points, 4,344 bands, 260 eV screening cutoff): 8.8 min on 60 vCPUs (AMD EPYC).", "r²SCAN+rVV10 single point with band energies (14 atoms, 18 k-points, bands at 4 k-points): 7 s on 4 vCPUs (AMD EPYC).", "r²SCAN single point, 2 runs (14 atoms): 12 s (18 k-points) and 25 s (100 k-points) on 4 vCPUs (AMD EPYC).", "r²SCAN single point with band energies, 3 runs (14 atoms, 18 k-points): from 7 s (bands at 2 k-points) to 23 s (bands at 24 k-points) on 4 vCPUs (AMD EPYC), summing to 48 s.", "r²SCAN+SOC single point with band energies (14 atoms, 18 k-points, with a search for the band edges over many further k-points): 36 s on 16 vCPUs (Intel Xeon).", "Together these used 11 vCPU-hours."]}}